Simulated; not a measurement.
{"formula": "URuB4", "space_group": "Cmmm", "property": "magnetic ground state among collinear orders", "method": {"name": "r²SCAN", "program": "dft", "known_error": "On compounds of Ce, Yb and the actinides in our tests, it told rightly whether a magnet has a net moment or is an antiferromagnet in 29 of 41, and gave moments to 30 of 43 that have no magnetic order."}, "notes": ["The moments are spins alone, and a site's is that within a sphere whose radius is about 0.4 of its atom's shortest bond.", "The values with spin–orbit coupling rest on a further run, with no atom moved and the spins started along c. All the others leave it out.", "A partly filled 5f shell has several states in r²SCAN, and a calculation can end in one that is up to 0.1 eV per atom above the lowest, with another gap and another ranking of the magnetic orders. In our tests, r²SCAN's volumes for metals with moments on uranium ran from 4% too small to 7% too large.", "The moments on uranium are the spins alone, without the orbital moment, which opposes the spin and is usually as large or larger. The real moments on uranium, and their order, may be quite different, and in many such metals they vanish.", "DFT can miss strong correlation in the 5f bands of uranium, so the real states at the Fermi level may be quite different.", "r²SCAN can give a metal moments that are too large, or that the real one lacks, and can choose the wrong order."], "caution": "Some of these results are doubtful; see the notes after them.", "structure": {"cell": {"a": 7.338, "b": 9.428, "c": 3.54}, "sites": [["U", "4i", 0, 0.2004, 0], ["Ru", "4g", 0.3125, 0, 0], ["B", "4h", 0.1223, 0, 0.5], ["B", "4j", 0, 0.4081, 0.5], ["B", "8q", 0.2234, 0.3416, 0.5]], "relaxed_in": "r²SCAN", "starting_structure": "a calculated one from the Materials Project"}, "values": {"magnetic_order": "antiferromagnetic", "kind_of_order_is_decided_in_this_method": true, "net_moment_μB_per_formula_unit": 0.0, "site_moments_μB": {"U": [1.53, -1.53]}, "with_spin_orbit": {"sizes_of_spin_moments_μB": {"U": 1.28}}, "without_it_on_the_same_k_points": {"sizes_of_spin_moments_μB": {"U": 1.54}}, "list_of_orders": [{"order": "the ground state's order (spins opposed in none of the U–U pairs at 3.54 Å, none at 3.77 Å, half at 3.79 Å, all at 5.66 Å and all at 7.34 Å)", "energy_meV_per_magnetic_atom": -2.4}, {"order": "spins opposed in none of the U–U pairs at 3.54 Å, none at 3.77 Å, half at 3.79 Å, all at 5.66 Å and none at 7.34 Å", "energy_meV_per_magnetic_atom": -1.0}, {"order": "parallel spins", "energy_meV_per_magnetic_atom": 0}, {"order": "spins opposed in none of the U–U pairs at 3.54 Å, all at 3.77 Å, none at 3.79 Å, all at 5.66 Å and none at 7.34 Å", "energy_meV_per_magnetic_atom": 4.4}, {"order": "spins opposed in all of the U–U pairs at 3.54 Å, all at 3.77 Å, none at 3.79 Å, all at 5.66 Å and none at 7.34 Å", "energy_meV_per_magnetic_atom": 32}]}, "ground_state": {"method": "r²SCAN", "program": "dft", "energy_above_hull_meV_per_atom": 0}, "notes_on_the_results": {"notes": ["By their coarse meshes of k-points, the list's energies can be several meV off.", "Spins are parallel out to 3.54 Å, and opposed in 1/3 of the U–U pairs at 3.78 Å and in 1/3 at 5.18 Å. The spins form (110) layers 2.3 to 3.5 Å apart, two up and two down.", "This is the lowest state found from 15 collinear starts. The list's distances and energies, per U, are from rougher runs with fewer k-points, on the structure relaxed from parallel spins. With the two compared states relaxed and with the full k-points, this state lies 4.6 meV per U below parallel spins. The list leaves out further states, from +8.4 up."]}}